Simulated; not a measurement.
{"formula": "AmMg2FeH8", "space_group": "P-3m1", "property": "band gap", "method": {"name": "HSE06, without phonons or spin–orbit coupling", "program": "our DFT code", "known_error": "We have no test on such magnets, and in our tests on four magnetic dioxides of actinides HSE06 missed the measured gap by 0.3 eV on average."}, "notes": ["The least direct gap is taken within one spin.", "With americium this gap may depend on the code: in our one test, of its diiodide, VASP's was 0.4 eV narrower than our DFT code's.", "If this gap lies between the filled and the empty d levels of Fe, HSE06 may overstate it, since in pyrite it sets such levels over 1 eV farther apart than GW does (Zhang and Jiang, 2021, Front. Chem. 9, 747972).", "HSE06 with spin–orbit coupling isn't set up here for magnets.", "Spin–orbit coupling, which is left out, splits a partly filled f shell, and may change this gap markedly.", "The remaining notes are on the crystal's structure and ground state.", "Nearly all the compounds of Am from which the hull is built are copies of like elements' compounds, so a missing competing phase is likelier than usual.", "A partly filled 5f shell has several states in r²SCAN, and a calculation can end in one that is up to 0.1 eV per atom above the lowest, with another gap and another ranking of the magnetic orders. In our tests, r²SCAN's volumes for metals with moments on americium ran from 4 to 15% too large. In our tests against measurement, r²SCAN bound trivalent americium too weakly, by about 0.8 eV for each Am atom, and tetravalent by 0.4. So it can make americium divalent where it really isn't.", "The ground state's moments on americium are the spins alone, without the orbital moments that spin–orbit coupling brings. In trivalent americium, the usual kind, the orbital moment cancels the spin, so americium may really have no moment.", "DFT can miss strong correlation in the 5f bands of americium, so the real states at the Fermi level may be quite different.", "r²SCAN can give a metal moments that are too large, or that the real one lacks, and can choose the wrong order."], "structure": {"cell": {"a": 4.428, "c": 6.356}, "sites": [["Am", "1a", 0, 0, 0], ["Mg", "2d", "1/3", "2/3", 0.3738], ["Fe", "1b", 0, 0, 0.5], ["H", "2d", "1/3", "2/3", 0.0712], ["H", "6i", 0.1616, 0.8384, 0.6498]], "relaxed_in": "r²SCAN", "starting_structure": "a calculated one, made by putting other elements into a structure from the Materials Project or the Crystallography Open Database, with its cell estimated from like compounds, by learned potentials and a fit to DFT's volumes"}, "values": {"band_gap_eV": 0.36, "gap_type": "indirect", "valence_top_at": "Γ", "conduction_bottom_at": "M", "least_direct_gap_eV": 1.24, "least_direct_gap_at": "M", "band_gap_with_spin_orbit_eV": null}, "ground_state": {"method": "r²SCAN", "program": "our DFT code", "energy_above_hull_meV_per_atom": 0, "band_gap_eV": 0.0, "band_gap_with_spin_orbit_eV": 0.0, "magnetic_order": "ferromagnetic"}, "notes_on_the_results": {"notes": ["Both edges belong to the majority spin.", "The remaining notes are on the crystal's structure and ground state.", "Spin–orbit coupling takes the ground state's density of states at the Fermi level from 0.05 to 0.13 per eV per atom."]}, "run_times": {"this_property": ["Our DFT code, HSE06 single point, 2 runs (12 atoms, 144 k-points, spin-polarised): 21 to 59 s each on 16 vCPUs.", "Our DFT code, PBEsol+U single point, 2 runs (12 atoms, 36 k-points, spin-polarised): 6 s each on 4 vCPUs (Intel Xeon).", "Our DFT code, PBEsol+U search for the lowest filling of the orbitals (12 atoms, 36 k-points, spin-polarised, light settings): 5 s on 4 vCPUs (Intel Xeon).", "Together these used 22 vCPU-minutes."]}}